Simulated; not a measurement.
{"formula": "ScTiAs", "space_group": "I4/mmm", "property": "relaxed structure and formation energy", "method": {"name": "r²SCAN", "program": "dft", "known_error": "On compounds other than oxides and halides in our tests, it missed measured formation enthalpies by 0.06 eV per atom and volumes by 1.6% on average. Its competing phases and elements may have used any of our builds. Put on one zero, their energies agreed within 0.13 meV per atom in nine of ten, but about one magnetic run in fifty ended in another state."}, "notes": ["A learned potential took the relaxation's first steps, and DFT finished it. No distortion of lower symmetry was looked for, except any that an order of spins or orbitals brings, so the crystal may be unstable against one.", "The hull is built from a list of measured and predicted phases of these elements, in the same method. Most of those were relaxed by a learned potential and then loosely by DFT, which in a few left the potential's cell as it was.", "In our tests the cohesive energies of 22 transition metals missed by 0.4 eV per atom on average, and a compound carries its elements' errors in proportion.", "The states at the Fermi level are averaged over about 0.1 eV.", "The formation energy is relative to hcp Sc (ferromagnetic in r²SCAN, unlike the real metal; the moments lower that metal by about 40 meV per Sc atom), ω-Ti (lower in r²SCAN than its usual form) and black As (not its usual form).", "r²SCAN can give a metal moments that are too large, or that the real one lacks, and can choose the wrong order."], "caution": "Some of these results are doubtful; see the notes after them.", "values": {"formation_energy_eV_per_atom": -1.109, "energy_above_hull_meV_per_atom": 11, "cohesive_energy_eV_per_atom": 4.97, "band_gap_eV": 0.0, "states_at_fermi_level_per_eV_per_atom": 0.55, "unenhanced_sommerfeld_coefficient_mJ_per_K2_per_mol_of_atoms": 1.3, "density_g_per_cm3": 5.19, "volume_Å3_per_atom": 17.89, "magnetic_order": "antiferromagnetic", "kind_of_order_is_decided_in_this_method": true, "net_moment_μB_per_formula_unit": 0.0, "dimensions_of_bonding": 3, "is_polar": false, "nearest_neighbours_Å": {"Ti–Ti": 2.7, "Ti–As": 2.74, "Sc–As": 2.78}, "neighbours": {"Sc": "5 As (4 at 2.78 and 1 at 2.80 Å), 4 Ti at 3.23 Å and 4 Sc at 3.46 Å", "Ti": "4 Ti at 2.70 Å, 4 As at 2.74 Å and 4 Sc at 3.23 Å", "As": "4 Ti at 2.74 Å and 5 Sc (4 at 2.78 and 1 at 2.80 Å)"}, "lowest_mixture_of_other_formulas": [{"formula": "Sc3As2", "space_group": "Pnma", "share_of_atoms": 0.556, "formation_energy_eV_per_atom": -1.324, "structure_is_from": "the Materials Project"}, {"formula": "Ti3As", "space_group": "P4_2/n", "share_of_atoms": 0.444, "formation_energy_eV_per_atom": -0.739, "structure_is_from": "the Materials Project"}], "energy_above_that_mixture_meV_per_atom": -46}, "structure": {"cell": {"a": 3.818, "c": 14.729}, "sites": [["Sc", "4e", 0, 0, 0.1768], ["Ti", "4c", 0, 0.5, 0], ["As", "4e", 0, 0, 0.367]], "relaxed_in": "r²SCAN", "before_relaxation": {"source": "a calculated one from the Open Quantum Materials Database", "space_group": "I4/mmm", "cell": {"a": 3.809, "c": 14.714}, "sites": [["Sc", "4e", 0, 0, 0.1768], ["Ti", "4c", 0, 0.5, 0], ["As", "4e", 0, 0, 0.3678]]}}, "notes_on_the_results": {"notes": ["Through its 5 As, Sc shares edges with 8 Sc and 4 Ti, and corners with 4 Sc (Sc–As–Sc 153°) and 12 Ti. Through its 4 As, Ti shares edges with 4 Sc and 6 Ti, and corners with 12 Sc.", "The crystal lies 11 meV per atom above another structure of this formula, one from Alexandria in space group P4/nmm. That structure has a formation energy of −1.121 eV per atom and 17.8 Å³ per atom, and is listed with 6 atoms in its primitive cell. On its own mesh of k-points, that structure's gap is zero in r²SCAN (a full calculation may find another magnetic order, and a gap that differs by about 1 eV).", "In its magnetic order, a distortion shifts atoms by up to 0.03 Å, which is averaged out in the structure that is given."]}, "run_times": {"relaxation_and_ground_state": ["The learned potential PET-MAD, first guess at the structure, which DFT may not use (6 atoms): 11 s on 4 vCPUs (AMD EPYC).", "r²SCAN single point, 8 runs: from 7 s (6 atoms, 400 k-points, light settings) to 26 s (6 atoms, 800 k-points, spin-polarised) on 4 vCPUs (AMD EPYC), summing to 2.1 min.", "r²SCAN single point, 8 runs (spin-polarised): from 7 s (12 atoms, 200 k-points, light settings) to 94 s (24 atoms, 200 k-points) on 16 vCPUs (AMD EPYC), summing to 5.0 min.", "r²SCAN relaxation, 4 runs (spin-polarised, 5 steps): from 12 s (6 atoms, 400 k-points) to 63 s (24 atoms, 100 k-points) on 16 vCPUs (AMD EPYC), summing to 2.4 min.", "r²SCAN relaxation (12 atoms, 200 k-points, spin-polarised, 5 steps): 61 s on 16 vCPUs (AMD EPYC).", "r²SCAN single point with band energies (24 atoms, 200 k-points, bands at 168 k-points, spin-polarised): 2.3 min on 16 vCPUs (AMD EPYC).", "Together these used 3.0 vCPU-hours."]}}